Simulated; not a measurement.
{"formula": "Ca3CuZn", "space_group": "C2/m", "property": "electric field gradients and quadrupole couplings", "method": {"name": "r²SCAN", "program": "dft", "known_error": "In our tests on 74 crystals, 83 quadrupole couplings of various elements lay typically 10% from the measured ones, and within 25% four times in five, though small ones can be far off."}, "notes": ["The gradients are for atoms at rest. Vzz is the tensor's principal value of largest size. A coupling is the size of eQVzz/h, for the isotope's tabulated quadrupole moment Q (Stone, IAEA, INDC(NDS)-0833, 2021). A site's number counts its element's sites in the structure's order."], "caution": "Some of these results are doubtful; see the notes after them.", "structure": {"cell": {"a": 10.423, "b": 6.617, "c": 8.947, "beta": 115.66}, "sites": [["Ca", "4i", 0.0145, 0, 0.2422], ["Ca", "4i", 0.295, 0, 0.6626], ["Ca", "4i", 0.3089, 0, 0.1395], ["Cu", "4g", 0, 0.3178, 0], ["Zn", "4h", 0, 0.3099, 0.5]], "relaxed_in": "r²SCAN", "starting_structure": "a calculated one from the Alexandria database"}, "values": {"sites": {"Ca1": {"Vzz_1e21_V_per_m2": 3.97, "asymmetry": 0.07, "isotope": "43Ca", "quadrupole_coupling_size_MHz": 3.92, "highest_NQR_line_MHz": 0.839}, "Ca2": {"Vzz_1e21_V_per_m2": 0.56, "asymmetry": 0.65, "isotope": "43Ca", "quadrupole_coupling_size_MHz": 0.557, "highest_NQR_line_MHz": 0.114}, "Ca3": {"Vzz_1e21_V_per_m2": -0.29, "asymmetry": 0.98, "isotope": "43Ca", "quadrupole_coupling_size_MHz": 0.284, "highest_NQR_line_MHz": 0.055}, "Cu": {"Vzz_1e21_V_per_m2": 2.74, "asymmetry": 0.48, "Vzz_axis": "at 90° to its shortest bond (to Cu)", "isotope": "63Cu", "quadrupole_coupling_size_MHz": 14.6, "highest_NQR_line_MHz": 7.55}, "Zn": {"Vzz_1e21_V_per_m2": -1.44, "asymmetry": 0.53, "isotope": "67Zn", "quadrupole_coupling_size_MHz": 4.24, "highest_NQR_line_MHz": 1.21}}}, "ground_state": {"method": "r²SCAN", "program": "dft", "energy_above_hull_meV_per_atom": 51, "magnetic_order": "none"}, "notes_on_the_results": {"notes": ["By Löwdin's projections, Cu's d orbitals hold 9.78 electrons, and dxy + dx²−y² − (dxz + dyz)/2 − dz² is 0.00, with z along the axis of Vzz. These counts move charge from anions to cations, so they compare only between sites with like neighbours, and to about 0.03 electron. A positive imbalance makes Vzz more positive, but uneven p orbitals, which aren't counted, often outweigh it.", "At Ca1, Ca2, Ca3 and Zn, a coarser mesh of k-points may change the gradient by up to a quarter, or by 0.04 × 10²¹ V/m² where it is small.", "Where the asymmetry is near 1, Vzz's sign and axis say little."]}, "run_times": {"this_property": ["r²SCAN single point with electric field gradients, 2 runs (10 atoms): 27 s (672 k-points) and 90 s (1,521 k-points) on 16 vCPUs (Intel Xeon).", "r²SCAN single point (10 atoms, 320 k-points): 24 s on 16 vCPUs (Intel Xeon).", "Together these used 38 vCPU-minutes."]}}